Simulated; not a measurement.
{"formula": "Zr3VF15", "space_group": "R-3c", "property": "refractive index and optical absorption", "method": {"name": "r²SCAN+U by independent particles, moved to HSE06's gap, without excitons, local fields, phonons or spin–orbit coupling", "program": "dft", "known_error": "We have no test on magnets, and in our tests on 54 other crystals with direct gaps over 1.2 eV, it missed the refractive index measured below the gap by 3% on average."}, "notes": ["In a magnet one shift for all transitions is crude, and those within an ion's own shell, which colour many such crystals, are missing.", "The onsets share the error of HSE06's gap. In our tests on 44 magnetic insulators of 3d metals, HSE06 missed the measured gap, mostly an edge of absorption, by 0.7 eV on average, and was usually too wide.", "The remaining notes are on the crystal's structure and ground state.", "In our tests on five chlorides and bromides, the gap in r²SCAN with a U was up to 1.5 eV too narrow. We have tested no fluoride, whose gap may be several eV too narrow.", "r²SCAN+U can choose the wrong magnetic order, or give one to a crystal that really has none."], "caution": "The crystal's structure or ground state is in some doubt; see the notes after the results.", "structure": {"cell": {"a": 11.954, "c": 11.057}, "sites": [["Zr", "18e", 0.4318, 0, 0.25], ["V", "6a", 0, 0, 0.25], ["F", "18e", 0.7074, 0, 0.25], ["F", "36f", 0.0583, 0.4812, 0.6227], ["F", "36f", 0.0736, 0.1556, 0.1488]], "relaxed_in": "r²SCAN+U (U = 1 eV on V)", "starting_structure": "a guess, made by putting other elements into another crystal's structure, and relaxing or resizing it with learned potentials"}, "values": {"refractive_index_at_long_wavelengths": 1.59, "electronic_permittivity": 2.54, "refractive_index_at_589_nm": 1.61, "birefringence_at_long_wavelengths": 0.005, "birefringence_at_589_nm": 0.004, "abbe_number": 69, "onset_of_direct_absorption_at_1_per_μm_eV": 5.23, "onset_above_band_gap_eV": 1.49, "onset_of_direct_absorption_at_10_per_μm_eV": 6.85, "direct_absorption_at_589_nm_per_μm": 0, "efficiency_of_an_ideal_solar_cell_0.5_μm_thick_by_direct_absorption_percent": 0.0}, "ground_state": {"method": "r²SCAN+U", "program": "dft", "energy_above_hull_meV_per_atom": 2, "magnetic_order": "ferromagnetic", "kind_of_order_is_decided_in_this_method": false}, "notes_on_the_results": {"notes": ["Every transition is moved up by 1.81 eV, which makes the least direct gap 3.75 eV, as in HSE06. That is also its band gap, to within 0.02 eV.", "The transition across r²SCAN+U's least direct gap, at Γ, is forbidden or nearly so: its Kane energy 2|p|²/m is under 0.01 eV. No transition at that point up to 3.0 eV higher has a mean Kane energy of 1 eV.", "Direct absorption that is under 1 per μm, but can still matter in a thick piece, begins at the least direct gap of 3.75 eV.", "Some polarisation reaches 1 per μm at 5.21 eV, and at 5.37 eV all of them do, a spread of 0.17 eV. By axis, it is first reached at 5.21 eV across c and 5.37 eV along c.", "Up to 11 eV, the mean ε₂, smoothed by 0.1 eV, has a peak of 0.47 at 6.9 eV.", "The remaining notes are on the crystal's structure and ground state.", "The magnetic order is undecided, since the lowest states are too close to rank with confidence."]}, "run_times": {"this_property": ["HSE06 single point with band energies (38 atoms, 3×3×3 k-mesh, bands at 4 k-points, spin-polarised): 80 s on 32 vCPUs (AMD EPYC).", "r²SCAN+U single point with independent-particle optics (38 atoms, 100 k-points, 299 bands, k·p interpolation between the k-points, spin-polarised): 88 s on 16 vCPUs (AMD EPYC).", "r²SCAN+U single point with independent-particle optics (38 atoms, 100 k-points, 1 k-point for the optics, 92 empty bands, spin-polarised): 67 s on 16 vCPUs (AMD EPYC).", "Together these used 84 vCPU-minutes."]}}